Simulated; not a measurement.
{"material": "amorphous B₅₆Si₄₄ oxide", "family": "silicate glasses and oxynitrides", "design": {"base": "Si", "second": "B", "second_percent": 56, "third": null, "third_percent": 0, "fourth": null, "fourth_percent": 0, "nitrogen": 0}, "nominal_atomic_percent": {"B": 20.59, "O": 63.24, "Si": 16.18}, "method": "One cell of this glass, which learned potentials quenched from the melt and DFT then relaxed. One cell's values scatter about the glass's. Springs kept the hot anions from pairing. So fast a quench leaves more disorder than a real glass has, and the composition may really crystallise or unmix. VASP then calculated the cells in r²SCAN+rVV10 at one k-point, without spin. A cell counts as relaxed if no force is over 0.15 eV/Å. A learned potential proposes how the ions follow a strain or a field, and directions in which it slides are pinned. That can leave one cell's modulus a fifth too high. The moduli are Voigt's averages, an upper bound. Neighbours are counted within 1.32 times the cation's usual distance to its three nearest anions, and their means are over the cations. The mean bond length averages each kind of bond's median. The formation energy is from the elements' crystals and molecules, whose runs had their own cutoff and k-meshes, with no correction. The electrons' responses are plain r²SCAN's. The spectrum is of independent electrons on a finer mesh, with the empty bands raised by HSE06's shift. Tauc's line is fitted where α is 30,000 to 200,000 per cm, and no gap is given where it ends well below the cells' lowest transitions. The index is at 633 nm, from ε∞ in a finite field, with that spectrum's dispersion.", "check_against_measurements": {"summary": "Against measurements on dense films and bulk glasses of oxides and oxynitrides, this method's mean error, and its root-mean-square error in a change, were: density 1% low and 5% (45 cases); Young's modulus 18% low and 21% (29 cases); index 1% high and 3% (34 cases); dielectric constant κ 3% low and 37% (76 cases); Tauc gap 13% low and 23% (31 cases, and 1 with no value). Over amorphous materials of all sorts, they were 1% high and 2% for 50 bond lengths, and 1% high and 13% for 53 coordination numbers. No formation energy or thermal conductivity was compared.", "properties": {"density": {"bar": "met", "least_change_taken_as_resolved": "12%"}, "Young's modulus": {"bar": "missed, with an error in a change of 21% (23% among films), against a bar of 11% and 64% for predicting no change", "least_change_taken_as_resolved": "26%"}, "refractive index": {"bar": "missed, with an error in a change of 4.1% among films, against a bar of 3.5% and 19% for predicting no change", "least_change_taken_as_resolved": "7%"}, "dielectric constant κ": {"bar": "missed, with an error in a change of 37% (45% among films), against a bar of 15% and 90% for predicting no change", "least_change_taken_as_resolved": "57%"}, "Tauc gap": {"bar": "missed, with an error in a change of 23%, against a bar of 9% and 39% for predicting no change", "least_change_taken_as_resolved": "26%"}, "mean bond length": {"bar": "missed, with an error in a change of 2.7% among films, against a bar of 2% and 22% for predicting no change", "least_change_taken_as_resolved": "4%"}, "mean coordination number": {"bar": "missed, with an error in a change of 13% (15% among films), against a bar of 10% and 69% for predicting no change", "least_change_taken_as_resolved": "17%"}}}, "atoms_in_the_cell": {"B": 20, "O": 62, "Si": 16}, "density_g_per_cm3": 1.962, "youngs_modulus_gpa": 32.942, "mean_coordination": 3.417, "mean_bond_length_angstrom": 1.498, "formation_energy_ev_per_atom": -2.71, "static_dielectric_constant": 3.447, "refractive_index": 1.448, "tauc_gap_ev": 8.254, "bulk_modulus_gpa": 18.558, "shear_modulus_gpa": 13.678, "electronic_dielectric_constant": 2.076, "hse06_gap_between_levels_at_gamma_ev": 7.467, "failures": [], "structure_from_the_learned_potential": {"cubic_cell_side_angstrom": 11.257, "positions_angstrom": {"B": [[0.667, 8.0, 1.386], [5.889, 1.17, 7.038], [2.367, 6.564, 10.302], [10.284, 0.613, 6.792], [1.544, 6.321, 6.954], [7.785, 8.711, 0.68], [4.642, 3.006, 8.434], [6.578, 7.561, 10.147], [8.42, 5.66, 2.733], [4.677, 1.125, 10.779], [11.043, 2.552, 0.155], [0.074, 3.772, 9.174], [2.31, 3.964, 8.001], [8.217, 1.634, 4.276], [1.604, 10.062, 6.172], [0.708, 8.31, 10.231], [5.41, 3.414, 10.785], [11.01, 2.826, 6.139], [5.817, 6.07, 8.28], [6.081, 8.479, 5.792]], "O": [[5.691, 4.363, 0.463], [0.455, 10.896, 3.557], [6.893, 9.752, 0.708], [2.398, 10.801, 5.346], [1.24, 0.459, 9.46], [5.084, 3.602, 4.989], [9.18, 4.526, 2.747], [2.396, 7.352, 6.687], [10.311, 1.978, 6.95], [5.486, 2.003, 8.026], [2.999, 10.413, 2.845], [4.75, 8.366, 6.06], [5.581, 2.083, 11.098], [10.096, 2.679, 1.12], [4.667, 5.1, 2.839], [5.635, 8.552, 10.027], [4.108, 5.985, 5.269], [2.113, 5.116, 7.301], [4.307, 9.257, 0.926], [8.943, 5.973, 6.789], [8.91, 6.787, 3.341], [7.203, 5.75, 2.092], [10.619, 4.12, 5.979], [5.291, 0.85, 5.812], [1.808, 10.125, 7.519], [9.65, 9.231, 4.017], [4.998, 3.772, 9.531], [6.523, 6.442, 9.384], [0.485, 9.412, 5.695], [7.252, 5.097, 4.886], [0.211, 6.498, 6.817], [5.077, 11.108, 10.52], [3.358, 1.489, 10.71], [7.623, 0.41, 4.281], [6.593, 3.393, 2.896], [0.915, 1.812, 0.4], [1.346, 3.409, 8.793], [2.768, 5.495, 10.725], [10.014, 0.1, 5.553], [0.269, 3.357, 3.176], [1.872, 7.67, 9.785], [4.581, 6.552, 7.949], [2.28, 1.565, 3.537], [10.558, 11.048, 7.836], [6.978, 7.475, 6.006], [8.824, 8.721, 1.545], [2.064, 10.653, 0.41], [10.576, 4.716, 8.533], [9.263, 1.953, 3.474], [7.659, 2.573, 5.138], [6.549, 9.639, 5.28], [0.116, 7.914, 0.132], [11.149, 7.807, 2.468], [0.888, 2.389, 5.518], [6.472, 5.267, 7.368], [1.99, 8.299, 1.539], [7.088, 0.434, 7.066], [0.177, 9.295, 9.501], [10.76, 3.182, 10.244], [3.477, 3.278, 7.794], [2.573, 4.097, 4.208], [7.63, 7.684, 11.029]], "Si": [[6.01, 4.643, 2.013], [10.375, 5.316, 7.044], [7.431, 5.946, 6.251], [1.514, 2.884, 4.086], [9.598, 8.138, 2.825], [6.668, 11.208, 5.518], [2.844, 9.665, 1.433], [10.005, 3.147, 2.653], [5.478, 9.701, 11.17], [1.901, 0.805, 10.875], [6.631, 3.634, 4.514], [4.07, 4.692, 4.312], [10.746, 10.195, 4.674], [0.642, 10.53, 8.562], [2.035, 11.249, 3.824], [3.972, 7.011, 6.505]]}}, "structure_relaxed_by_dft": {"cubic_cell_side_angstrom": 11.194, "positions_angstrom": {"B": [[0.63, 8.081, 1.243], [5.805, 1.142, 6.875], [2.149, 6.221, 10.058], [10.1, 0.598, 6.93], [1.554, 6.342, 6.832], [7.799, 8.721, 0.696], [4.591, 2.985, 8.296], [6.562, 7.476, 10.177], [8.487, 5.582, 2.619], [4.61, 1.048, 10.452], [11.105, 2.737, 0.094], [0.042, 3.887, 9.059], [2.258, 3.948, 7.877], [8.26, 1.605, 4.208], [1.503, 9.988, 6.419], [0.44, 7.91, 10.083], [5.342, 3.367, 10.657], [10.902, 2.794, 6.156], [5.835, 6.065, 8.232], [6.024, 8.464, 5.621]], "O": [[5.656, 4.279, 0.433], [0.395, 10.852, 3.803], [6.899, 9.755, 0.698], [2.336, 10.69, 5.598], [0.917, 0.129, 9.935], [5.168, 3.598, 5.009], [9.226, 4.434, 2.667], [2.411, 7.386, 6.633], [10.218, 1.963, 6.999], [5.419, 1.97, 7.871], [2.85, 10.067, 3.133], [4.735, 8.37, 6.037], [5.409, 2.025, 10.964], [10.203, 2.58, 1.098], [4.709, 5.042, 2.837], [5.528, 8.379, 10.156], [4.125, 5.966, 5.256], [2.115, 5.162, 7.272], [4.336, 9.374, 1.104], [8.918, 6.085, 6.665], [9.03, 6.712, 3.171], [7.243, 5.656, 2.022], [10.452, 4.064, 5.927], [5.236, 0.882, 5.612], [1.654, 10.097, 7.773], [9.569, 9.109, 4.12], [4.993, 3.751, 9.387], [6.558, 6.402, 9.341], [0.377, 9.353, 5.922], [7.316, 5.068, 4.793], [0.247, 6.471, 6.527], [5.056, 10.965, 10.346], [3.324, 1.368, 10.06], [7.591, 0.423, 4.128], [6.613, 3.319, 2.862], [1.18, 2.239, 0.204], [1.246, 3.376, 8.608], [2.721, 5.273, 10.559], [9.786, 0.033, 5.717], [0.392, 3.285, 3.178], [1.473, 7.189, 9.472], [4.586, 6.542, 7.927], [2.332, 1.435, 3.695], [10.337, 11.017, 8.025], [6.933, 7.466, 5.782], [8.845, 8.785, 1.558], [2.43, 0.023, 0.867], [10.55, 4.878, 8.412], [9.346, 1.895, 3.459], [7.725, 2.538, 5.095], [6.44, 9.6, 5.018], [0.029, 7.527, 0.137], [0.019, 8.06, 2.446], [0.88, 2.385, 5.582], [6.478, 5.312, 7.266], [1.855, 8.655, 1.052], [6.986, 0.363, 6.907], [11.091, 8.961, 9.451], [10.669, 3.431, 10.199], [3.423, 3.268, 7.671], [2.649, 4.004, 4.262], [7.646, 7.657, 11.017]], "Si": [[6.028, 4.568, 1.971], [10.317, 5.359, 6.884], [7.416, 5.976, 6.124], [1.579, 2.799, 4.156], [9.624, 8.153, 2.812], [6.598, 11.148, 5.328], [2.861, 9.823, 1.546], [10.079, 3.074, 2.621], [5.45, 9.651, 11.169], [1.959, 0.956, 10.832], [6.694, 3.598, 4.474], [4.125, 4.652, 4.325], [10.594, 10.1, 4.855], [0.403, 10.347, 8.773], [1.999, 11.082, 4.054], [3.981, 7.008, 6.483]]}}, "run_times": ["melt and quench on the learned potential PET-MAD-S 1.6, 6 runs (98 to 103 atoms): 3,578 to 7,460 s each on 4 vCPUs (AMD EPYC, Intel Xeon).", "r²SCAN+rVV10 relaxation in VASP, 6 runs (98 to 103 atoms): 198 to 1,278 s each on 16 vCPUs (AMD EPYC, Intel Xeon).", "r²SCAN response to a field in VASP, 4 runs (98 to 103 atoms): 693 to 1,843 s each on 16 vCPUs (AMD EPYC, Intel Xeon).", "r²SCAN+rVV10 force constants in VASP, 4 runs (98 to 103 atoms): 379 to 699 s each on 16 vCPUs (AMD EPYC, Intel Xeon).", "r²SCAN+rVV10 elastic constants in VASP, 6 runs (98 to 103 atoms): 739 to 949 s each on 16 vCPUs (AMD EPYC, Intel Xeon).", "HSE06 levels in VASP, 4 runs (98 to 103 atoms): 91 to 173 s each on 16 vCPUs (AMD EPYC, Intel Xeon).", "r²SCAN optical spectrum in VASP, 4 runs (98 to 103 atoms): 321 to 542 s each on 16 vCPUs (AMD EPYC, Intel Xeon).", "r²SCAN response to a field in VASP (again, by damped steps, as the Born charges had missed their sum rule), 2 runs (98 atoms): 947 to 1,131 s each on 16 vCPUs (AMD EPYC, Intel Xeon)."]}